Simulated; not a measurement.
{"material": "Pbcn W₂C(010) on Fd-3m LaRu₂(111)", "family": "joints between two conductors", "design": {"substrate": "LaRu2", "film": "W2C", "fit": 1}, "method": "One abrupt interface between two stoichiometric slabs in vacuum, at 0 K, with the film strained to the substrate. Indices are on the axes of each space group's standard setting. Each crystal was relaxed beforehand in r²SCAN+rVV10 in VASP. The learned potential PET-MAD ranked its faces and endings, and with D3 chose the arrangement, and but for magnetic metals and some other magnets set the film's thinning and inner displacements and each slab's far face, which DFT holds as they are. r²SCAN+rVV10 in our DFT code (PAW, 480 eV, dipole correction) relaxed up to 6 Å on each side of the interface, and the same atoms of each slab alone, for up to three pairs of endings. The values are those of the pair with the highest work of separation less the cost of its two cuts, which is the potential's less what the bare slabs gain in DFT.", "check_against_measurements": {"summary": "The works were compared with published values for 30 pairs. The 6 pairs of solid elements, whose values rest on estimated surface energies, were 0.27 J/m² off (root mean square), but the 24 of a metal on a carbide, nitride or boride, mostly measured as liquid drops and then raised by 28% (the median by which the solid metals' calculated surface energies exceed their liquids' measured surface tensions), were 1.3 J/m² too high on average, and their differences hardly beat predicting none (1.15 against 1.26 J/m²). The work functions of 41 faces, nearly all of elements, were 0.31 eV off, and 0.11 eV too low on average. Works between other compounds, and the distance, are unchecked. About a fifth of the library was added after this comparison: most of its magnets, ordered alloys and semimetals, every crystal of over 24 atoms, and those with Pr, Nd or a noble gas.", "properties": {"work of separation": {"bar": "missed, with an error in a change of 1.18 J/m², against a bar of 0.45 and 1.44 for predicting no change", "least_change_taken_as_resolved": "1.45 J/m²"}, "contact potential": {"bar": "missed, with an error in a change of 0.41 eV, against a bar of 0.30 and 0.82 for predicting no change", "least_change_taken_as_resolved": "0.45 eV"}}}, "warnings": ["Nothing tests how far the two crystals would react in time, or whether this interface could be grown. Other faces, endings or oxygen contents can give very different values."], "caution": "Some of these results are doubtful; see the notes after them.", "substrate": {"formula": "LaRu2", "space_group": "Fd-3m", "lattice_lengths_A": [7.657, 7.657, 7.657], "face": "(111)", "cells_in_the_ending": 1, "outer_planes_before_relaxing": "Ru, La at 0.6 Å, Ru₃ at 2.2 Å", "on_the_relaxed_bare_face": "each element's outermost atom lies at a depth of 0.0 Å for La and 0.0 Å for Ru", "bare_work_function_eV": 2.81}, "film": {"formula": "W2C", "space_group": "Pbcn", "lattice_lengths_A": [4.705, 6.063, 5.194], "face": "(010)", "cells_in_the_ending": 1, "outer_planes_before_relaxing": "W₂C, W₂C at 1.5 Å", "on_the_relaxed_bare_face": "each element's outermost atom lies at a depth of 0.0 Å for C and 0.3 Å for W", "note": "The lattice lengths are the unstrained crystal's, and the bare levels the strained film's.", "bare_work_function_eV": 4.4}, "fit": "2 cells of W₂C(010) on 2 of LaRu₂(111), with [001] along [10-1], in 50.8 Å² and 84 atoms; the film is strained by +4.2% and −0.3% in the plane and −1.7% along its normal", "values": {"work_of_separation_J_per_m2": 4.3, "shortest_distance_across_A": 2.02, "contact_potential_eV": 1.59}, "standard_errors": {"work_of_separation_J_per_m2": 0.07, "contact_potential_eV": 0.16, "shortest_distance_across_A": 0.01}, "definitions": {"work_of_separation_J_per_m2": "The energy to part the interface into two relaxed slabs, with the film still strained.", "shortest_distance_across_A": "The shortest distance between an atom of the substrate and one of the film.", "contact_potential_eV": "The film's work function less the substrate's, on the bare faces that join.", "standard_errors": "Rough allowances for tied endings, a field in a slab, charge in r²SCAN's bands or a semimetal's gap on the k-mesh. They aren't statistical, and leave out the method's own error."}, "search": ["the learned potential PET-MAD, with D3's dispersion, relaxed 32 placings of 4 pairs of endings, and has a work of separation of 4.16 J/m² for this one", "LaRu₂ ends, before relaxing and in one cell of its face, in Ru, La at 0.6 Å, Ru₃ at 2.2 Å", "W₂C ends, before relaxing and in one cell of its face, in W₂C, W₂C at 1.5 Å"], "other_endings": ["in the same DFT with W₂C ending in W₂C, W₂C at 1.6 Å, which ranks 0.21 J/m² behind: contact potential +1.91 eV and work of separation 4.16 J/m², with a bare work function of 4.72 eV for W₂C and C–Ru nearest across (its joined cell's furthest atom, of Ru, moved 1.68 Å; less sure, for a rearranged joined cell)", "in the same DFT with LaRu₂ ending in La, Ru₃ at 1.7 Å and W₂C ending in W₂C, W₂C at 1.6 Å, which ranks 0.98 J/m² behind: contact potential +2.64 eV and work of separation 3.50 J/m², with a bare work function of 2.08 eV for LaRu₂, a bare work function of 4.72 eV for W₂C and C–Ru nearest across (its joined cell's furthest atom, of Ru, moved 2.04 Å; less sure, for a rearranged joined cell)", "another pair of endings ties with the first, in this ranking or in the potential's alone, so its values could have come first"], "bonding": "shortest distance across 2.02 Å (C–Ru, the film's atom first); contacts within 1.17 times their covalent radii and 0.7 Å of both atoms' shortest: C–Ru 3.9 per nm² at 2.02–2.12 Å, W–Ru 13.8 per nm² at 2.58–3.41 Å, C–La 3.9 per nm² at 2.62–2.64 Å, W–La 3.9 per nm² at 3.17–3.34 Å", "structure": {"cell_A": [[5.415, 0.0, 0.0], [0.0, 9.378, 0.0], [0.0, 0.0, 38.4]], "symbols": "La Ru Ru Ru La Ru La Ru Ru Ru La Ru La Ru Ru Ru La Ru La Ru Ru Ru La Ru La Ru Ru Ru La Ru La Ru Ru Ru La Ru W W C C W W W W C C W W W W C C W W W W C C W W W W C C W W W W C C W W W W C C W W W W C C W W", "substrate_atoms": 36, "positions_from_the_learned_potential_A": [[5.41, 9.37, 6.95], [1.37, 2.32, 8.46], [4.06, 2.33, 8.46], [2.7, 0.0, 8.46], [5.4, 9.37, 10.21], [5.4, 3.12, 10.65], [2.7, 1.56, 11.28], [4.06, 3.91, 12.92], [1.35, 3.91, 12.92], [0.0, 1.56, 12.92], [2.87, 1.59, 14.62], [0.0, 0.07, 15.18], [0.16, 3.11, 15.65], [4.65, 0.67, 17.72], [1.58, 1.07, 17.53], [3.25, 2.94, 17.49], [0.89, 3.7, 18.92], [3.28, 1.4, 19.71], [2.7, 4.69, 6.95], [4.08, 7.01, 8.46], [1.35, 7.02, 8.46], [5.41, 4.69, 8.46], [2.7, 4.68, 10.21], [2.7, 7.81, 10.65], [5.41, 6.25, 11.28], [1.35, 8.6, 12.92], [4.06, 8.6, 12.92], [2.71, 6.25, 12.92], [5.26, 6.36, 14.52], [2.66, 4.77, 15.03], [2.48, 8.0, 15.72], [0.94, 5.63, 16.93], [3.64, 5.29, 17.27], [4.67, 7.63, 17.49], [1.54, 7.84, 18.94], [3.89, 6.02, 19.68], [1.12, 3.6, 31.14], [3.31, 1.16, 31.14], [4.92, 2.39, 31.45], [2.21, 2.39, 29.93], [0.45, 1.1, 29.96], [3.98, 3.67, 29.96], [3.11, 1.26, 28.36], [1.31, 3.51, 28.36], [4.92, 0.04, 28.38], [2.21, 0.04, 26.92], [4.0, 3.52, 26.93], [0.42, 1.25, 26.94], [1.29, 3.6, 25.39], [3.14, 1.17, 25.4], [4.92, 2.38, 25.41], [2.2, 2.4, 23.93], [0.43, 1.18, 23.96], [3.98, 3.6, 23.98], [3.17, 1.23, 22.47], [1.3, 3.44, 22.32], [4.98, 0.05, 22.39], [2.26, 0.07, 20.89], [3.81, 3.51, 21.04], [0.5, 1.22, 20.98], [1.12, 8.29, 31.14], [3.31, 5.85, 31.14], [4.92, 7.07, 31.45], [2.21, 7.08, 29.93], [0.45, 5.79, 29.96], [3.98, 8.36, 29.96], [3.11, 5.95, 28.36], [1.31, 8.2, 28.36], [4.92, 4.73, 28.38], [2.21, 4.73, 26.92], [4.0, 8.21, 26.93], [0.42, 5.94, 26.94], [1.29, 8.29, 25.38], [3.14, 5.87, 25.39], [4.92, 7.09, 25.41], [2.22, 7.09, 23.94], [0.44, 5.84, 24.0], [4.03, 8.3, 23.94], [3.15, 5.97, 22.43], [1.33, 8.22, 22.38], [4.91, 4.65, 22.45], [2.25, 4.92, 20.81], [4.01, 8.23, 21.0], [0.47, 5.93, 21.22]], "relaxed_positions_A": [[5.41, 9.37, 6.95], [1.37, 2.32, 8.46], [4.06, 2.33, 8.46], [2.7, 0.0, 8.46], [5.4, 9.37, 10.21], [5.4, 3.12, 10.65], [2.7, 1.56, 11.28], [4.06, 3.91, 12.92], [1.35, 3.91, 12.92], [0.0, 1.56, 12.92], [2.78, 1.63, 14.55], [0.12, 0.06, 15.15], [0.07, 3.17, 15.54], [4.3, 0.68, 17.18], [1.76, 0.64, 17.09], [3.2, 3.04, 17.88], [0.51, 2.92, 18.78], [2.91, 0.83, 19.52], [2.7, 4.69, 6.95], [4.08, 7.01, 8.46], [1.35, 7.02, 8.46], [5.41, 4.69, 8.46], [2.7, 4.68, 10.21], [2.7, 7.81, 10.65], [5.41, 6.25, 11.28], [1.35, 8.6, 12.92], [4.06, 8.6, 12.92], [2.71, 6.25, 12.92], [5.5, 6.26, 14.54], [2.77, 4.7, 15.21], [2.89, 7.76, 15.52], [1.65, 5.38, 17.27], [4.47, 5.4, 17.59], [3.14, 7.7, 18.23], [0.43, 7.95, 18.64], [2.75, 5.44, 19.57], [0.5, 3.12, 31.03], [2.7, 0.69, 31.02], [4.3, 1.91, 31.33], [1.6, 1.91, 29.82], [-0.17, 0.62, 29.85], [3.37, 3.19, 29.85], [2.5, 0.78, 28.25], [0.7, 3.03, 28.25], [4.3, -0.44, 28.27], [1.59, -0.44, 26.8], [3.38, 3.04, 26.82], [-0.19, 0.78, 26.82], [0.68, 3.12, 25.27], [2.52, 0.71, 25.28], [4.32, 1.91, 25.27], [1.61, 1.94, 23.81], [-0.17, 0.68, 23.84], [3.42, 3.13, 23.82], [2.53, 0.79, 22.31], [0.7, 3.05, 22.24], [4.3, -0.49, 22.27], [1.59, -0.31, 20.73], [3.3, 3.02, 20.85], [-0.15, 0.8, 21.05], [0.5, 7.81, 31.03], [2.7, 5.37, 31.02], [4.3, 6.6, 31.33], [1.6, 6.6, 29.82], [-0.17, 5.31, 29.85], [3.37, 7.88, 29.85], [2.5, 5.47, 28.25], [0.7, 7.72, 28.25], [4.3, 4.25, 28.27], [1.59, 4.25, 26.8], [3.38, 7.73, 26.82], [-0.19, 5.46, 26.82], [0.69, 7.8, 25.27], [2.52, 5.39, 25.28], [4.32, 6.6, 25.27], [1.59, 6.62, 23.79], [-0.18, 5.38, 23.82], [3.39, 7.82, 23.83], [2.52, 5.45, 22.31], [0.68, 7.69, 22.19], [4.32, 4.25, 22.24], [1.57, 4.28, 20.74], [3.24, 7.7, 20.83], [-0.15, 5.49, 20.9]], "largest_force_eV_per_A": 0.039}, "notes_on_the_results": {"warnings": ["The joined cell has rearranged, moving an atom of Ru in LaRu₂ by 2.8 Å, and another search could end elsewhere."]}, "run_times": ["structure search with the learned potential PET-MAD and D3 (84 atoms): 232 s on 16 vCPUs (AMD EPYC).", "r²SCAN+rVV10 relaxation of a slab in our DFT code, 6 runs (48 to 84 atoms): 65 to 897 s each on 16 vCPUs (AMD EPYC).", "r²SCAN+rVV10 single point of a slab in our DFT code, 5 runs (48 to 84 atoms): 28 to 340 s each on 16 vCPUs (AMD EPYC, Intel Xeon).", "r²SCAN+rVV10 relaxation of a slab in our DFT code, 2 runs (36 atoms): 120 to 974 s each on 16 vCPUs (AMD EPYC, Intel Xeon).", "r²SCAN+rVV10 single point of a slab in our DFT code, 2 runs (36 atoms): 103 to 149 s each on 16 vCPUs (AMD EPYC)."]}